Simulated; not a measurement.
{"formula": "Ni3Si", "space_group": "Pm-3m", "property": "the elastic constants, and the bulk, shear and Young's moduli", "method": {"name": "small strains, starting from the crystal as relaxed in r²SCAN+rVV10", "program": "our DFT code", "run_in": "r²SCAN+rVV10", "as_run": ["Our DFT code strained the relaxed crystal, in r²SCAN+rVV10."], "in_general": "The cell is strained slightly along each independent direction, its atoms are relaxed, and the elastic constants are read from the stresses, in the ground state's own method and magnetic order. The moduli are Hill's means for a dense polycrystal at 0 K. They say how a perfect crystal gives at first, and nothing of when it yields or breaks. Our DFT code, VASP or ABINIT gives the forces and stresses, and our own scripts fit the constants to them. Outside our DFT code they also relax the atoms, and they correct VASP's stress for its cutoff."}, "notes": ["Our DFT code strained the relaxed crystal, in r²SCAN+rVV10."], "structure": {"cell": {"a": 3.455}, "sites": [["Ni", "3c", 0, 0.5, 0.5], ["Si", "1a", 0, 0, 0]], "relaxed_in": "r²SCAN+rVV10", "starting_structure": "a calculated one from the Materials Project"}, "values": {"bulk_modulus_in_GPa": 248, "shear_modulus_in_GPa": 121, "Young's_modulus_in_GPa": 312}, "notes_on_the_results": {"notes": ["Elastic constants in GPa (atoms relaxed under strains of about 2%): C₁₁ = 358, C₁₂ = 192, C₄₄ = 156.", "A polycrystal, by Hill's mean: bulk modulus 248 GPa, shear modulus 121 GPa, Young's modulus 312 GPa, Poisson's ratio 0.29."]}, "run_times": {"this_calculation": ["Our DFT code, r²SCAN+rVV10 relaxation in a fixed cell for the elastic constants, 2 runs (4 atoms, 21×21×21 k-mesh, 1 step): 30 to 44 s each on 16 vCPUs (Intel Xeon)."]}}